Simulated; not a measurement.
{"formula": "NbFe6Ge6", "space_group": "P6/mmm", "property": "plasma frequency and Fermi velocity", "method": {"name": "r²SCAN", "program": "The DFT code and BoltzTraP2 26.3.1", "known_error": "In our tests on 28 metals, its plasma frequencies missed the measured ones by 13% in the median and were mostly too high, most of all in the magnets Fe and FeSn, at 1.7 and 2.6 times the measured."}, "notes": ["BoltzTraP2 interpolated the bands from 259 irreducible k-points. The sums over the Fermi surface are at 300 K, without spin–orbit coupling. The plasma frequency is Drude's, unscreened. All electrons are taken to have one mean free path λ, which isn't calculated. Correlations that make electrons heavier are left out.", "These are the figures of the magnetic order that is given, and can change much with that order.", "The remaining notes are on the crystal's structure and ground state.", "r²SCAN puts the magnetic metals Cr, Fe and Co too low in energy beside many of their compounds, so one that has been made can seem unstable, most of all where that element is among its competing phases.", "r²SCAN can give a metal moments that are too large, or that the real one lacks, and can choose the wrong order."], "structure": {"cell": {"a": 5.017, "c": 8.115}, "sites": [["Nb", "1a", 0, 0, 0], ["Fe", "6i", 0.5, 0, 0.2497], ["Ge", "2c", "1/3", "2/3", 0], ["Ge", "2d", "1/3", "2/3", 0.5], ["Ge", "2e", 0, 0, 0.333]], "relaxed_in": "r²SCAN", "starting_structure": "a calculated one from the Materials Project"}, "values": {"plasma_frequency_eV": 2.32, "rms_fermi_velocity_1e5_m_per_s": 2.28, "resistivity_times_mean_free_path_1e-16_ohm_m2": 24.2, "lowest_plasma_frequency_eV": 2.04, "highest_plasma_frequency_eV": 2.79, "resistivity_times_mean_free_path_along_best_axis_1e-16_ohm_m2": 20.9, "resistivity_times_mean_free_path_along_worst_axis_1e-16_ohm_m2": 26.2}, "ground_state": {"method": "r²SCAN", "program": "dft", "energy_above_hull_meV_per_atom": 11, "magnetic_order": "antiferromagnetic"}, "notes_on_the_results": {"notes": ["The plasma frequency is 2.04 eV in the ab plane and 2.79 along c, with a root mean square of 2.32.", "The resistivity times λ is 26.2 × 10⁻¹⁶ Ω m² in the ab plane and 20.9 along c, with a harmonic mean of 24.2."]}, "run_times": {"this_property": ["r²SCAN single point with band energies, 5 runs (13 atoms, 600 k-points, spin-polarised): from 23 s (bands at 48 k-points) to 69 s (bands at 320 k-points) on 16 vCPUs (AMD EPYC), summing to 3.9 min.", "BoltzTraP2, band interpolation and Boltzmann transport, 3 runs (13 atoms, 10 bands): from 6 s (48 irreducible k-points) to 6 s (259 irreducible k-points) on 4 vCPUs (AMD EPYC), summing to 18 s.", "Together these used 64 vCPU-minutes."]}}